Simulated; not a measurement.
{"material": "amorphous SiO₂/largely crystalline HfO₂ with an oxide layer of 75% Y and 25% Li", "family": "dipole layers between amorphous silica and largely crystalline hafnia", "design": {"dopant": "Li", "codopant": "Y", "share": 75}, "added_cations_1e14_per_cm2": {"Li": 1.81, "Y": 5.44}, "method": "Learned potentials made this structure. NEP89 quenched the two films, and PET-MAD relaxed them, and then, with every mass set to 25 u, melted the middle of the stack at 5000 K, held it at 3200 K for 4.5 ps, cooled it to 1400 K in 9 ps and then to 100 K, and relaxed it. r²SCAN at 500 eV (PAW, Γ point, dipole correction) then relaxed it for up to 12 steps, towards 0.12 eV/Å. Atoms tagged 0 stayed where the potentials put them, and those tagged 2 moved as one body. The undoped stacks' and crystalline oxides' values were calculated beforehand in the DFT code, with the same PAW files. A threshold shift is the vacuum step of a blank, which is the same stack with a layer of HfO₂, less this stack's.", "check_against_measurements": "This method missed its check: for six elements, differences between mean shifts were 0.32 V off, where 0.25 was allowed and predicting no change gives 0.44. That supports a large change's direction, and not its size. The other quantities are unchecked. No measured shift was compared for Li. Measured with Y alone, in other stacks: −0.14 V for 0.1 nm of its oxide, and −0.22 V for 0.7 nm (Zheng et al., IEEE Transactions on Electron Devices, 2022).", "limits": "There is no silicon channel, gate metal or fixed charge, and the layer was put at the interface by hand. The potentials have no explicit long-range electrostatics. PET-MAD's energies favour large dipoles more than r²SCAN's do, so it probably exaggerates differences between layers. The slab's free faces can set its gap. The melt's height is fixed by an assumed volume for each oxide, which the added thickness mostly repeats.", "note": "This is one small glass. Its step scatters from glass to glass by 0.6 to 1.2 V, depending on the layer, so only the mean of many is a prediction. A state's shares are as the DFT code divides it among the atoms, and another division would give other shares.", "zero_of_the_shifts": "The blank only adds HfO₂ to HfO₂, which should shift nothing, yet its vacuum step lies 0.26 ± 0.05 V from that of the stack with no layer, for an unknown cause. So the zero of these shifts is unsure by about that much, and those from the blank were mostly more negative than the measured ones.", "threshold_shift_of_all_cells_V": {"mean": -0.529, "standard_error": 0.073, "cells": 128, "mean_from_the_stack_with_no_layer": -0.265}, "r2SCAN": {"vacuum_step_hafnia_less_silica_eV": -0.837, "slab_gap_eV": 4.226, "highest_filled_state_shares": {"O": 0.94, "Si": 0.0, "Hf": 0.01, "Li": 0.0, "Y": 0.05}, "lowest_empty_state_shares": {"O": 0.41, "Si": 0.0, "Hf": 0.59, "Li": 0.0, "Y": 0.0}, "threshold_shift_V": -0.551, "largest_force_left_eV_per_angstrom": 0.1, "dopants": {"Li": {"effective_coordination_number": 3.04, "oxygen_bond_angstrom": 1.987, "share_of_its_oxygens_on_Si": 0.71, "share_of_its_oxygens_on_Hf": 0.29}, "Y": {"effective_coordination_number": 4.83, "oxygen_bond_angstrom": 2.24, "share_of_its_oxygens_on_Si": 0.59, "share_of_its_oxygens_on_Hf": 0.41}}, "Si_O_Si_bridges": 43, "oxygens_on_one_Si": 10, "O_O_bonds": 0}, "structure_from_the_learned_potentials": {"cell_angstrom": [10.5, 10.5, 29.0], "elements": "O O O Si O O Si Si O O O O O O Si O O Si Si O O O Si O O Si Si Si Si O O O Si Si O O O O O O O O O Si O Si O O O O O O Si Si Si O Si O Si O Si O O Si O Si Si O O O O O O O Hf O O O Hf O O O Hf O O O O Hf Hf Hf O Hf Hf Hf O Hf Hf O Hf O Hf Hf O O O Hf Hf O O O O O Hf O O O Hf O O O Hf Hf O Hf O Hf Hf O O O O O O O O O Hf O O O O O O O O Li Y O O O Li Y O O O Y Y O Y O O Y", "tags": "001010111011001110000110000011110101011110001100110011000111111100001100212122211211121222112121112111212212211112122212222121111112221122221212111111111111111111", "positions_angstrom": [[1.993, 1.491, 9.04], [4.124, 2.274, 7.644], [9.36, 1.296, 12.428], [9.264, 4.665, 6.119], [8.899, 9.846, 10.594], [5.684, 2.677, 5.612], [5.545, 0.026, 9.521], [0.969, 2.891, 15.416], [7.005, 0.914, 9.823], [8.797, 4.752, 7.674], [5.547, 8.058, 13.034], [0.633, 5.554, 9.622], [2.145, 7.383, 8.104], [10.11, 0.345, 8.796], [7.356, 5.596, 10.937], [10.085, 9.286, 12.765], [3.358, 3.261, 10.088], [0.971, 0.713, 8.033], [4.201, 2.12, 6.038], [4.209, 0.537, 5.676], [8.827, 8.846, 6.129], [2.496, 2.494, 15.679], [8.51, 0.239, 9.331], [0.707, 1.694, 6.75], [6.186, 9.282, 6.108], [2.077, 8.446, 6.871], [9.853, 7.606, 6.439], [4.667, 9.713, 6.496], [3.806, 2.08, 11.157], [8.12, 6.516, 14.59], [8.961, 5.632, 10.992], [6.895, 4.803, 9.541], [0.854, 7.152, 9.068], [10.051, 4.584, 10.409], [7.365, 2.613, 7.743], [6.74, 4.753, 12.159], [4.688, 10.034, 8.085], [5.708, 9.226, 10.496], [0.772, 7.01, 13.003], [0.797, 8.046, 10.446], [2.682, 1.384, 12.112], [10.065, 7.369, 8.065], [2.804, 2.816, 5.465], [7.881, 3.848, 8.661], [4.439, 0.933, 10.23], [5.717, 3.805, 12.983], [1.689, 9.894, 7.476], [1.978, 3.761, 7.742], [0.073, 3.678, 11.644], [6.994, 7.16, 11.066], [3.549, 8.567, 6.196], [7.71, 10.076, 8.132], [2.597, 0.118, 13.163], [9.983, 2.809, 12.906], [2.926, 2.761, 8.611], [8.186, 3.61, 5.446], [1.425, 3.113, 6.356], [7.424, 9.652, 12.577], [8.918, 10.252, 12.142], [8.09, 0.466, 15.05], [6.427, 8.512, 11.767], [6.323, 2.904, 14.19], [4.956, 2.752, 12.036], [0.825, 8.304, 12.09], [9.304, 6.249, 5.703], [7.235, 2.443, 6.121], [7.643, 9.903, 6.522], [7.726, 0.898, 5.83], [9.128, 3.405, 9.645], [2.188, 9.227, 12.291], [0.268, 4.088, 5.786], [0.856, 7.983, 5.887], [8.332, 4.827, 23.501], [9.449, 8.333, 19.811], [1.788, 3.074, 23.125], [9.272, 3.098, 17.852], [8.33, 1.328, 23.497], [0.316, 10.076, 21.74], [9.703, 8.325, 22.026], [1.635, 1.271, 19.707], [1.581, 0.133, 14.398], [0.314, 3.077, 21.738], [5.303, 8.491, 17.97], [6.599, 10.134, 17.87], [9.502, 4.786, 19.873], [3.039, 10.082, 21.542], [4.395, 6.592, 18.06], [1.789, 10.076, 23.128], [1.789, 6.574, 23.121], [7.039, 6.575, 23.129], [6.67, 2.986, 17.789], [2.762, 3.058, 19.464], [4.455, 8.327, 22.024], [2.741, 10.068, 19.409], [3.083, 8.327, 23.494], [8.035, 10.039, 19.329], [8.274, 6.564, 19.462], [6.939, 1.309, 19.656], [7.036, 3.075, 23.126], [0.035, 8.157, 15.962], [8.03, 3.06, 19.399], [0.284, 4.803, 18.132], [0.64, 1.326, 23.554], [6.994, 4.972, 19.392], [3.083, 4.825, 23.492], [9.702, 1.326, 22.026], [0.18, 1.328, 18.224], [5.892, 8.329, 23.554], [5.565, 3.074, 21.736], [4.175, 1.342, 19.844], [9.419, 1.315, 19.846], [1.322, 3.03, 18.02], [5.446, 1.303, 18.168], [3.041, 6.577, 21.538], [6.947, 8.044, 19.13], [5.567, 6.577, 21.739], [4.45, 1.325, 22.026], [0.642, 4.828, 23.551], [9.4, 6.468, 17.825], [8.29, 10.076, 21.543], [7.038, 10.076, 23.126], [9.701, 4.826, 22.026], [8.333, 8.326, 23.499], [5.389, 4.745, 18.218], [0.642, 8.323, 23.552], [2.831, 6.599, 19.405], [0.235, 8.264, 17.988], [8.94, 3.505, 13.896], [1.663, 8.334, 19.53], [1.347, 10.147, 17.693], [5.637, 5.02, 16.291], [8.289, 6.576, 21.543], [0.317, 6.575, 21.732], [5.891, 4.825, 23.551], [9.362, 10.101, 17.806], [1.696, 4.855, 19.648], [4.454, 4.825, 22.022], [5.889, 1.325, 23.552], [3.036, 3.071, 21.539], [3.082, 1.327, 23.502], [4.173, 4.78, 19.918], [8.287, 3.079, 21.542], [4.184, 8.419, 19.861], [5.569, 10.077, 21.733], [4.701, 4.798, 13.76], [2.734, 0.508, 15.98], [10.139, 6.295, 14.771], [10.445, 1.736, 16.07], [4.118, 3.14, 17.89], [1.45, 6.53, 17.818], [3.784, 8.465, 13.044], [6.077, 6.492, 14.691], [5.334, 1.304, 16.097], [5.627, 8.299, 15.977], [0.824, 2.699, 13.803], [8.013, 2.542, 15.64], [10.139, 10.148, 15.247], [4.03, 10.117, 17.837], [6.026, 10.161, 14.785], [4.071, 10.301, 13.745], [0.47, 4.407, 15.919], [4.47, 3.268, 15.519]]}, "structure_after_r2SCAN": {"cell_angstrom": [10.5, 10.5, 29.0], "elements": "O O O Si O O Si Si O O O O O O Si O O Si Si O O O Si O O Si Si Si Si O O O Si Si O O O O O O O O O Si O Si O O O O O O Si Si Si O Si O Si O Si O O Si O Si Si O O O O O O O Hf O O O Hf O O O Hf O O O O Hf Hf Hf O Hf Hf Hf O Hf Hf O Hf O Hf Hf O O O Hf Hf O O O O O Hf O O O Hf O O O Hf Hf O Hf O Hf Hf O O O O O O O O O Hf O O O O O O O O Li Y O O O Li Y O O O Y Y O Y O O Y", "tags": "001010111011001110000110000011110101011110001100110011000111111100001100212122211211121222112121112111212212211112122212222121111112221122221212111111111111111111", "positions_angstrom": [[1.993, 1.491, 9.04], [4.124, 2.274, 7.644], [9.443, 1.324, 12.213], [9.264, 4.665, 6.119], [8.928, 9.776, 10.571], [5.684, 2.677, 5.612], [5.597, 0.04, 9.484], [1.3, 2.708, 15.205], [7.062, 0.918, 9.825], [8.797, 4.752, 7.674], [5.74, 7.895, 12.882], [0.682, 5.552, 9.572], [2.145, 7.383, 8.104], [10.11, 0.345, 8.796], [7.485, 5.671, 10.882], [10.275, 9.342, 12.687], [3.349, 3.302, 10.064], [0.971, 0.713, 8.033], [4.201, 2.12, 6.038], [4.209, 0.537, 5.676], [8.827, 8.846, 6.129], [2.839, 2.293, 15.395], [8.534, 0.209, 9.339], [0.707, 1.694, 6.75], [6.186, 9.282, 6.108], [2.077, 8.446, 6.871], [9.853, 7.606, 6.439], [4.667, 9.713, 6.496], [3.978, 2.163, 11.072], [8.486, 6.64, 14.396], [9.076, 5.595, 10.994], [6.94, 4.812, 9.567], [0.854, 7.152, 9.068], [10.132, 4.553, 10.35], [7.365, 2.613, 7.743], [6.83, 5.015, 12.208], [4.688, 10.034, 8.085], [5.742, 9.257, 10.48], [1.064, 7.083, 12.926], [0.834, 8.081, 10.4], [3.029, 1.458, 12.181], [10.065, 7.369, 8.065], [2.804, 2.816, 5.465], [7.881, 3.848, 8.661], [4.496, 0.994, 10.119], [5.872, 3.827, 12.805], [1.689, 9.894, 7.476], [1.978, 3.761, 7.742], [0.25, 3.646, 11.529], [7.208, 7.252, 10.826], [3.549, 8.567, 6.196], [7.71, 10.076, 8.132], [2.907, 0.079, 13.076], [10.149, 2.757, 12.769], [2.926, 2.761, 8.611], [8.186, 3.61, 5.446], [1.425, 3.113, 6.356], [7.538, 9.602, 12.523], [9.031, 10.25, 12.112], [8.442, 0.348, 14.724], [6.57, 8.494, 11.646], [6.555, 2.811, 13.857], [5.254, 2.924, 11.65], [1.018, 8.377, 12.013], [9.304, 6.249, 5.703], [7.235, 2.443, 6.121], [7.643, 9.903, 6.522], [7.726, 0.898, 5.83], [9.154, 3.4, 9.618], [2.404, 9.293, 12.092], [0.268, 4.088, 5.786], [0.856, 7.983, 5.887], [8.859, 4.666, 23.27], [9.98, 8.171, 19.573], [2.315, 2.913, 22.894], [9.804, 2.977, 17.706], [8.857, 1.166, 23.265], [0.843, 9.914, 21.508], [10.23, 8.163, 21.795], [2.152, 1.115, 19.494], [1.902, -0.035, 14.312], [0.841, 2.915, 21.506], [5.811, 8.331, 17.764], [7.104, 9.97, 17.629], [10.025, 4.653, 19.665], [3.566, 9.921, 21.31], [4.923, 6.411, 17.814], [2.315, 9.914, 22.896], [2.316, 6.412, 22.89], [7.566, 6.413, 22.898], [7.18, 2.82, 17.635], [3.276, 2.9, 19.237], [4.982, 8.166, 21.792], [3.256, 9.916, 19.18], [3.61, 8.166, 23.262], [8.548, 9.869, 19.095], [8.801, 6.403, 19.234], [7.451, 1.124, 19.438], [7.562, 2.913, 22.894], [0.488, 8.025, 15.786], [8.546, 2.908, 19.202], [0.786, 4.628, 17.909], [1.167, 1.165, 23.322], [7.513, 4.835, 19.144], [3.61, 4.663, 23.26], [10.229, 1.164, 21.794], [0.676, 1.183, 18.025], [6.418, 8.168, 23.322], [6.091, 2.913, 21.504], [4.693, 1.184, 19.617], [9.926, 1.144, 19.633], [1.847, 2.863, 17.792], [5.969, 1.138, 17.969], [3.568, 6.415, 21.306], [7.481, 7.885, 18.883], [6.094, 6.416, 21.508], [4.977, 1.163, 21.794], [1.168, 4.667, 23.32], [9.913, 6.287, 17.582], [8.817, 9.914, 21.311], [7.565, 9.914, 22.894], [10.227, 4.664, 21.795], [8.86, 8.164, 23.268], [5.914, 4.571, 17.974], [1.169, 8.161, 23.321], [3.355, 6.424, 19.163], [0.763, 8.089, 17.779], [9.176, 3.518, 13.787], [2.205, 8.168, 19.307], [1.858, 9.992, 17.495], [6.231, 4.757, 16.035], [8.816, 6.414, 21.312], [0.844, 6.413, 21.5], [6.417, 4.664, 23.319], [9.852, 9.958, 17.566], [2.218, 4.694, 19.415], [4.98, 4.664, 21.79], [6.416, 1.163, 23.321], [3.563, 2.91, 21.307], [3.608, 1.166, 23.27], [4.702, 4.609, 19.68], [8.813, 2.918, 21.31], [4.716, 8.267, 19.616], [6.096, 9.915, 21.502], [4.81, 4.66, 13.689], [2.974, 0.226, 15.908], [10.466, 6.197, 14.63], [10.834, 1.564, 15.931], [4.615, 2.978, 17.644], [1.973, 6.371, 17.587], [3.972, 8.349, 12.87], [6.452, 6.344, 14.481], [5.962, 1.265, 15.874], [6.036, 8.12, 15.775], [0.989, 2.488, 13.62], [8.145, 2.404, 15.392], [10.437, 10.003, 15.118], [4.54, 9.979, 17.583], [6.37, 9.978, 14.61], [4.382, 10.176, 13.605], [0.887, 4.242, 15.713], [4.787, 3.096, 15.326]]}, "run_times": ["melt and quench of 2 cells with the learned potential PET-MAD, 64 runs (162 atoms): 1,920 to 5,790 s each on 4 vCPUs (AMD EPYC, Intel Xeon).", "r²SCAN relaxation, 128 runs (162 atoms): 92 to 1,271 s each on 16 vCPUs (AMD EPYC, Intel Xeon).", "HSE06 single point, 4 runs (162 atoms): 438 to 804 s each on 16 vCPUs (AMD EPYC, Intel Xeon)."]}